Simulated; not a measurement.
{"formula": "Rb2WCl6", "space_group": "C2/m", "property": "surface energy and band edges", "of": {"face": "(2 0 -1)", "termination": "RbCl3, with W at 1.39 Å beneath it as cut"}, "method": {"name": "r²SCAN+U+rVV10 (U = 3 eV on W) on a slab, with HSE06 for the band edges that are marked so", "program": "dft", "known_error": "Magnets with a gap are untested, and on ten faces of other crystals ionisation energies were on average 0.8 eV too low in r²SCAN and 0.4 eV off in HSE06, and up to 1.7 and 1.1 too low. No slab in those tests had a U."}, "notes": ["The slab was started in the crystal's magnetic order, and no other was tried at the face.", "The moments are sizes, for each element's outermost atoms, however deep those lie. Each is within a sphere whose radius is about 0.4 of its atom's shortest bond, so a change in that bond at the face changes the value by that alone.", "The cut breaks 14.0 Rb–Cl (3.50 to 3.51 Å) bonds per nm², for the two new faces together.", "In the slab's middle, the orbitals that have a U started from the crystal's own filling. Near its faces they went on from a thinner slab's, which had started from that too. The free atoms were slightly shaken. The outer ions' other fillings weren't searched, and one may lie lower.", "The slab is bare and stoichiometric. A learned potential (PET-OMat) chose its cut and starting positions, from which r²SCAN+U+rVV10 relaxed it, with its middle held. A reconstruction may have been missed.", "The values leave out spin–orbit coupling.", "The remaining notes are on the crystal's structure and ground state.", "The magnetic orders were compared without spin–orbit coupling, which is strong on W, and can change which is lowest.", "r²SCAN+U+rVV10 can choose the wrong magnetic order, or give one to a crystal that really has none.", "With a U, an order of the d orbitals can distort a crystal far more than it really does."], "caution": "Some of these results are doubtful; see the notes after them.", "structure": {"cell": {"a": 12.179, "b": 6.978, "c": 6.996, "beta": 124.64}, "sites": [["Rb", "4i", 0.2501, 0, 0.7505], ["W", "2a", 0, 0, 0], ["Cl", "4i", 0.2401, 0, 0.2405], ["Cl", "8j", 0.0001, 0.242, 0.2423]], "relaxed_in": "r²SCAN+U+rVV10 (U = 3 eV on W)", "starting_structure": "a measured one from the Crystallography Open Database", "slab": {"atoms": 54, "thickness_A": 17.1, "surface_cell": {"a": 6.98, "b": 12.26, "gamma": 90.0}}}, "values": {"surface_energy_J_per_m2": 0.17, "ionisation_energy_eV": 6.04, "electron_affinity_eV": 4.4, "ionisation_energy_hse06_eV": 5.68, "electron_affinity_hse06_eV": 4.34, "gap_at_face_eV": 1.64, "tensile_surface_stress_averaged_over_directions_N_per_m": 0.1, "outer_atoms_move_out_from_slab_middle_A": {"Cl": 0.01, "Rb": -0.18}, "moment_within_spheres_of_topmost_atoms_μB": {"W": 1.26}, "their_moment_within_spheres_in_the_crystal_μB": {"W": 1.26}}, "ground_state": {"method": "r²SCAN+U+rVV10", "program": "dft", "energy_above_hull_meV_per_atom": 0, "magnetic_order": "antiferromagnetic"}, "notes_on_the_results": {"notes": ["In HSE06 the crystal and the slab may have their open shells in different states, so its band edges are less sure.", "The remaining notes are on the crystal's structure and ground state.", "The crystal's structure is within 0.1 Å of space group Fm-3m.", "The crystal's relaxation began in space group Fm-3m with 9 atoms in the primitive cell, and didn't keep that symmetry.", "The spins lie 7.0 Å or more apart and hardly couple, so they would be paramagnetic at all but the lowest temperatures.", "The gap in r²SCAN+U+rVV10 may be too narrow, but a U on Mo or W can also open a gap in a crystal that is really a metal."]}, "run_times": {"this_property": ["The learned potential PET-OMat, first guess at the structure, which DFT may not use (18 atoms): 8 s on 4 vCPUs (AMD EPYC).", "The learned potential PET-OMat, screening and relaxations of candidate slabs, 3 runs (at most 96 atoms): from 76 s (1 face) to 4.4 min (12 faces) on 16 vCPUs (AMD EPYC), summing to 7.0 min.", "r²SCAN+U+rVV10 relaxation in a fixed cell, 9 runs (spin-polarised): from 38 s (18 atoms, 30 k-points, 4 steps) to 4.4 min (36 atoms, 6 k-points, cell with vacuum, 6 steps) on 16 vCPUs, summing to 17 min.", "r²SCAN+U+rVV10 single point, 12 runs (spin-polarised): from 10 s (18 atoms, 30 k-points) to 78 s (36 atoms, 6 k-points, cell with vacuum) on 16 vCPUs, summing to 7.7 min.", "r²SCAN+U+rVV10 single point with band energies, 4 runs (spin-polarised): from 10 s (18 atoms, 18 k-points, bands at 1 k-point) to 5.2 min (54 atoms, 6 k-points, bands at 17 k-points, cell with vacuum) on 16 vCPUs, summing to 13 min.", "HSE06 single point with band energies, 2 runs (18 atoms, 18 k-points, bands at 3 k-points, spin-polarised): 69 to 76 s each on 16 vCPUs (Intel Xeon).", "PBEsol+U single point, 2 runs (18 atoms, 8 k-points, spin-polarised): 8 to 12 s each on 4 vCPUs (AMD EPYC).", "PBEsol+U search for the lowest filling of the orbitals (18 atoms, 8 k-points, spin-polarised, light settings): 2.2 min on 4 vCPUs (AMD EPYC).", "HSE06 single point, with its SCF unconverged, 3 runs (36 atoms, 2 k-points, spin-polarised, cell with vacuum): 2.8 to 3.8 min each on 16 vCPUs (Intel Xeon), summing to 10 min.", "HSE06 single point, 3 runs (36 atoms, 2 k-points, spin-polarised, cell with vacuum): 21 to 43 min each on 16 vCPUs (Intel Xeon), summing to 92 min.", "Together these used 40 vCPU-hours.", "These runs were for 3 cuts of its faces together."]}}